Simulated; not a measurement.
{"formula": "Hf4IrAu", "space_group": "P4/mmm", "property": "electric field gradients and quadrupole couplings", "method": {"name": "r²SCAN", "program": "dft", "known_error": "These runs use's own PAW data, which differ from the ground state's."}, "notes": ["The gradients are for atoms at rest. Vzz is the tensor's principal value of largest size. A coupling is the size of eQVzz/h, for the isotope's tabulated quadrupole moment Q (Stone, IAEA, INDC(NDS)-0833, 2021). A site's number counts its element's sites in the structure's order.", "Spin–orbit coupling is left out, which can move the gradients at and beside Hf, Ir and Au. In our tests it moved some heavy elements' by next to nothing, and Bi's in Bi₂Se₃ by over half."], "caution": "Some of these results are doubtful; see the notes after them.", "structure": {"cell": {"a": 3.237, "c": 11.183}, "sites": [["Hf", "2g", 0, 0, 0.3315], ["Hf", "2h", 0.5, 0.5, 0.1491], ["Ir", "1a", 0, 0, 0], ["Au", "1d", 0.5, 0.5, 0.5]], "relaxed_in": "r²SCAN", "starting_structure": "a guess, made by putting other elements into a structure that a learned potential had relaxed, and scaling its cell"}, "values": {"sites": {"Hf1": {"Vzz_1e21_V_per_m2": 10.9, "asymmetry": 0.0, "isotope": "177Hf", "quadrupole_coupling_size_MHz": 885, "highest_NQR_line_MHz": 190}, "Hf2": {"Vzz_1e21_V_per_m2": 0.97, "asymmetry": 0.0, "isotope": "177Hf", "quadrupole_coupling_size_MHz": 78.8, "highest_NQR_line_MHz": 16.9}, "Ir": {"Vzz_1e21_V_per_m2": -11.3, "asymmetry": 0.0, "isotope": "191Ir", "quadrupole_coupling_size_MHz": 222, "highest_NQR_line_MHz": 111}, "Au": {"Vzz_1e21_V_per_m2": -20.5, "asymmetry": 0.0, "Vzz_axis": "along c", "isotope": "197Au", "quadrupole_coupling_size_MHz": 271, "highest_NQR_line_MHz": 136}}}, "ground_state": {"method": "r²SCAN", "program": "dft", "energy_above_hull_meV_per_atom": 50, "magnetic_order": "none"}, "notes_on_the_results": {"notes": ["By Löwdin's projections in the DFT code, Au's d orbitals hold 9.54 electrons, and dxy + dx²−y² − (dxz + dyz)/2 − dz² is +0.01, with z along the axis of Vzz. These counts move charge from anions to cations, so they compare only between sites with like neighbours, and to about 0.03 electron. A positive imbalance makes Vzz more positive, but uneven p orbitals, which aren't counted, often outweigh it.", "The gradient at Au is less sure than the known error says. Those of linear gold(I) were 11 to 38% too small, and those of square-planar gold(III) up to 1.9 mm/s off, most of all where the measured one is near zero.", "The gradient at Ir is less sure than the known error says.", "At Hf1, Hf2 and Ir, a coarser mesh of k-points may change the gradient by up to a quarter, or by 0.04 × 10²¹ V/m² where it is small."]}, "run_times": {"this_property": ["r²SCAN single point with electric field gradients (6 atoms, 3,240 k-points): 1.8 min on 4 vCPUs (Intel Xeon).", "r²SCAN single point with electric field gradients on a coarser k-mesh as a check (6 atoms, 1,568 k-points): 46 s on 4 vCPUs (Intel Xeon).", "r²SCAN single point (6 atoms, 726 k-points): 27 s on 4 vCPUs (AMD EPYC).", "Together these used 12 vCPU-minutes."]}}